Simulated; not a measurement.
{"formula": "K2Si4O9", "space_group": "P6_3/m", "property": "relaxed structure and ground state", "method": {"name": "r²SCAN", "program": "ABINIT 10.8.3", "in_general": "The crystal is relaxed with density functional theory in ABINIT, a plane-wave PAW code, using r²SCAN, a meta-GGA functional, with spin. DFT starts from a learned potential's guess (PET-MAD or PET-OMat) where that lies near the starting structure, and from the starting structure too where the guess goes far. A few collinear magnetic orders are tried wherever a moment survives, and the relaxation keeps the starting symmetry unless such an order lowers it. All this is at 0 K, for perfectly ordered crystals, without zero-point energy, spin–orbit coupling, a Hubbard U or long-range dispersion forces. ABINIT's PAW files are the JTH set, which was made with PBE.", "caveats": ["With this program's PAW files, the formation energies of some oxides, nitrides and fluorides lay 0.04 to 0.07 eV per atom from another program's in tests."]}, "structure": {"cell": {"a": 6.611, "c": 9.513}, "sites": [["K", "4f", "1/3", "2/3", 0.0572], ["Si", "2b", 0, 0, 0], ["Si", "6h", 0.3655, 0.1319, 0.25], ["O", "6h", 0.4921, 0.418, 0.25], ["O", "12i", 0.0237, 0.7918, 0.6062]], "relaxed_in": "r²SCAN", "starting_structure": "a measured one from the Crystallography Open Database", "before_relaxation": {"space_group": "P6_3/m", "cell": {"a": 6.612, "c": 9.51}, "sites": [["K", "4f", "1/3", "2/3", 0.0578], ["Si", "2b", 0, 0, 0], ["Si", "6h", 0.3653, 0.1319, 0.25], ["O", "6h", 0.4915, 0.4181, 0.25], ["O", "12i", 0.023, 0.7909, 0.6061]]}}, "values": {"volume_Å3_per_atom": 12.0, "density_g_per_cm3": 3.09, "formation_energy_eV_per_atom": -2.887, "band_gap_eV": 5.58, "least_direct_gap_eV": 5.91, "magnetic_order": "none"}, "measured": ["Measured at an unlisted temperature: a = 6.612 Å and c = 9.510 Å (Swanson and Prewitt, American Mineralogist 68, 581, 1983; COD 9000877). That crystal was made under high pressure. The relaxed volume is the same. In the measured cell, the relaxed fractional coordinates put every atom within 0.01 Å of its measured place."], "notes_on_the_results": {"notes": ["Relaxed K₂Si₄O₉: space group P6_3/m, 30 atoms in the primitive cell, 12.00 Å³ per atom, 3.09 g/cm³", "Neighbours: K has 12 O at 2.80 to 3.29 Å. Si1 has 6 O at 1.78 Å [SiO₆ octahedron]. Si2 has 4 O (2 at 1.59, 1 at 1.64 and 1 at 1.66 Å) [SiO₄ tetrahedron, angles 104 to 119°]. O1 has 2 Si at 1.64 and 1.66 Å (135° apart) and 4 K (2 at 2.98 and 2 at 3.29 Å). O2 has 2 Si at 1.59 and 1.78 Å (142° apart) and 2 K at 2.80 and 3.00 Å. The shortest Si–Si distance is 3.04 Å, K–Si 3.41 Å and K–K 3.67 Å.", "Formation energy: −2.887 eV per atom, from bcc K (space group Im-3m), Si (space group Fd-3m) and O₂ molecules.", "Magnetism: no moments survive from a start with parallel spins.", "Band gap (r²SCAN): 5.58 eV, indirect, from M to Γ. The least direct gap is 5.91 eV, at Γ."]}, "run_times": {"this_calculation": ["The learned potential PET-MAD, first guess at the structure, which DFT may not use (30 atoms): 11 s on 4 vCPUs (AMD EPYC).", "ABINIT, r²SCAN single point, 2 runs (30 atoms): 4.8 min (18 k-points, spin-polarised, light settings) and 9.5 min (100 k-points) on 16 vCPUs.", "The learned potential PET-OMat, finite-difference Hessian to precondition DFT's relaxation (30 atoms): 12 s on 4 vCPUs (Intel Xeon).", "ABINIT, r²SCAN relaxation (30 atoms, 18 k-points, 2 steps): 12 min on 16 vCPUs (AMD EPYC).", "ABINIT, r²SCAN single point with band energies (30 atoms, 48 k-points, bands at 98 k-points): 18 min on 16 vCPUs (AMD EPYC).", "Together these used 12 vCPU-hours."]}}